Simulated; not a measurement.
{"formula": "TbCoSi", "space_group": "P4/nmm", "property": "orbital make-up of the electronic states", "method": {"name": "r²SCAN, with Löwdin's projections of the states", "program": "our DFT code", "known_error": "In our tests on 61 crystals, our DFT code and VASP agreed within 0.05 eV on a centre and 1 point on a share nine times in ten, but another choice of orbitals often changes a share by 10 to 60% of itself, and typically moves a centre by 0.1 eV, or by 0.3 for an early metal's d and 0.7 for a metal's p."}, "notes": ["Our DFT code projects the states on free atoms' orbitals, made orthogonal by Löwdin's method, and our own script averages over energy, so counts and shares are approximate.", "A shell's centre is the mean energy of the middle 80% of its filled states, over all its element's atoms, and its marks are the means around their 10% and 90% points. Its count includes its share of the bonds, so a formally empty shell has one too.", "Energies are from the Fermi level, and states are counted down to −12 eV, or −17 for Tb 5d and Si 3p. A shell may have gaps between its marks, so its centre is a mean and needn't be a level. Weight in a distant band can pull a mark far out, and the centre too.", "Densities of states are of both spins, and are converged to about 5%, except beside narrow peaks and in dips. Those at the Fermi level are averaged over about 0.1 eV, so beside a steep edge they take in its tail.", "The rest of the states lies in shells that aren't named, such as most elements' outer s, or in no orbital, as between the atoms. Most metals' empty p shells aren't projected on, so their neighbours' counts and shares take in part of that weight.", "The d shell of Tb is wide enough to take in part of the neighbours' states, so its weight in the filled states and at the Fermi level can be too high.", "The remaining notes are on the crystal's structure and ground state.", "Tb is calculated as trivalent, with its 4f electrons held in the core, so their moment and levels are left out. Its PAW file is pslibrary's, regenerated with an added f projector that was set by agreement with VASP.", "r²SCAN can give a metal moments that are too large, or that the real one lacks, and can choose the wrong order."], "caution": "The crystal's structure or ground state is in some doubt; see the notes after the results.", "values": {"filled_shells": {"Tb 5d": {"electrons_per_atom": 2.3, "centre_eV": -2.37, "lower_mark_eV": -6.9, "upper_mark_eV": -0.4}, "Co 3d": {"electrons_per_atom": 7.9, "centre_eV": -2.15, "lower_mark_eV": -3.9, "upper_mark_eV": -0.9}, "Si 3p": {"electrons_per_atom": 3.1, "centre_eV": -3.2, "lower_mark_eV": -5.0, "upper_mark_eV": -1.0}}, "states_at_the_fermi_level_per_eV_per_atom": 0.41, "mean_states_per_eV_per_atom_in_ranges_from_the_fermi_level": {"−1.5 to 0 eV": 0.9, "−0.3 to 0 eV": 0.43, "0 to 0.3 eV": 0.54, "0 to 1.5 eV": 0.63}, "shares_at_the_fermi_level_percent": {"Tb 5d": 40, "Co 3d": 33, "Si 3p": 19, "the rest": 7}, "states_at_the_fermi_level_per_eV_per_atom_of_its_element": {"Tb 5d": 0.49, "Co 3d": 0.41, "Si 3p": 0.24}}, "structure": {"origin_choice": 2, "cell": {"a": 4.017, "c": 6.541}, "sites": [["Tb", "2c", 0.25, 0.25, 0.3133], ["Co", "2a", 0.75, 0.25, 0], ["Si", "2c", 0.25, 0.25, 0.8154]], "relaxed_in": "r²SCAN", "starting_structure": "a calculated one from the Materials Project"}, "ground_state": {"method": "r²SCAN", "program": "our DFT code", "energy_above_hull_meV_per_atom": 0, "magnetic_order_without_4f_moments": "antiferromagnetic"}, "notes_on_the_results": {"notes": ["Within 1.5 eV of the Fermi level the density of states, per eV and atom and averaged over about 0.1 eV, is highest (1.74) at −1.45 eV. It stays above half of that from −2.03 to −1.12 eV, which reaches beyond those 1.5 eV. Within 1.5 eV of the Fermi level it is lowest (0.39) at +0.05 eV.", "The remaining notes are on the crystal's structure and ground state.", "Learned potentials relaxed some other structures of this formula and put them higher, and DFT didn't calculate them, so one may still be lower.", "In its magnetic order, a distortion strains the crystal by up to 1.0%, which is averaged out in the structure that is given."]}, "run_times": {"this_property": ["Our DFT code, r²SCAN single point with density of states (12 atoms, 252 k-points, 1,440-point k-mesh for the density of states, spin-polarised): 66 s on 16 vCPUs (AMD EPYC)."]}}